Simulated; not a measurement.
{"formula": "Au2SnS3", "space_group": "Cmc2_1", "property": "Bader charges", "method": {"name": "r²SCAN+rVV10, with Bader's analysis of the density", "program": "our DFT code", "known_error": "In our tests on over 100 crystals, our DFT code's and VASP's mean charges of an element differed by 0.01 e in the median, and by about 0.3 e at most, in perchlorates, where our DFT code's match a calculation with all the electrons."}, "notes": ["Sites are numbered by element in the order of the structure's list, and are given only where an element's atoms differ by 0.05 e or more.", "A Bader charge is not an oxidation state: in a salt it's usually smaller, and in an alloy it also counts how the atoms share the space.", "Our own script averages the atoms' charges, and gives any maximum of the density on a bond between two like atoms of a non-metal or metalloid to those atoms.", "The values leave out spin–orbit coupling.", "The remaining notes are on the crystal's structure and ground state.", "The gap in r²SCAN+rVV10 is typically 20 to 30% too narrow, by our tests."], "caution": "The crystal's structure or ground state is in some doubt; see the notes after the results.", "values": {"mean_charges_e": {"Au": 0.15, "Sn": 1.57, "S": -0.62}, "charges_of_unlike_sites_e": {"S1": -0.83, "S2": -0.52}, "mean_basin_volumes_Å3": {"Au": 26.6, "Sn": 18.3, "S": 25.9}}, "structure": {"cell": {"a": 11.494, "b": 8.135, "c": 6.391}, "sites": [["Au", "8b", 0.1495, 0.0057, 0], ["Sn", "4a", 0, 0.3532, 0.3381], ["S", "4a", 0, 0.3658, 0.7202], ["S", "8b", 0.1757, 0.2013, 0.2564]], "relaxed_in": "r²SCAN+rVV10", "starting_structure": "a calculated one from the Alexandria database"}, "ground_state": {"method": "r²SCAN+rVV10", "program": "our DFT code", "energy_above_hull_meV_per_atom": 94, "magnetic_order": "none"}, "notes_on_the_results": {"notes": ["The remaining notes are on the crystal's structure and ground state.", "The crystal's relaxation moved far from the starting structure.", "Learned potentials relaxed some other structures of this formula and put them higher, and DFT didn't calculate them, so one may still be lower."]}, "run_times": {"this_property": ["Our DFT code, r²SCAN+rVV10 single point with Bader charges (12 atoms, 144 k-points): 30 s on 4 vCPUs (AMD EPYC)."]}}